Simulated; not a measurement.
{"material": "amorphous Co₆₂B₃₃Ni₅", "nominal_atomic_percent": {"B": 33.0, "Co": 62.0, "Ni": 5.0}, "how_its_cells_were_made": "The learned potential PET-OMat-S 1.0 cooled 4 melts of about 100 atoms (starting temperature 2400 to 2700 K) at 65 to 73 K/ps, with its pressure corrected to DFT's, to 45% of their starting temperature, and then to 300 K in a few ps. VASP, in r²SCAN at one k-point, with collinear spin from a ferromagnetic start, then relaxed each glass's atoms and volume at 0 K. So fast a quench leaves more disorder than a real glass has, and the composition may really crystallise or unmix.", "cell": "Number 4 of 4. One cell's values scatter about the glass's.", "atoms_in_the_cell": {"B": 33, "Co": 63, "Ni": 5}, "structure": {"method": "A learned potential's quench, relaxed in r²SCAN by VASP.", "cubic_cell_side_angstrom": 9.69, "positions_angstrom": {"B": [[8.41, 6.4, 9.14], [5.18, 8.84, 0.39], [6.75, 1.42, 3.11], [5.46, 1.01, 6.95], [8.02, 3.5, 9.61], [0.57, 2.31, 7.98], [7.9, 0.03, 2.43], [9.62, 2.25, 2.34], [3.32, 2.84, 3.19], [2.52, 7.15, 0.47], [7.0, 8.91, 0.94], [1.12, 1.21, 9.33], [5.79, 4.91, 7.05], [9.18, 6.79, 0.95], [1.61, 4.14, 0.72], [1.38, 9.5, 5.58], [4.83, 7.25, 5.67], [1.31, 2.87, 4.66], [7.88, 8.22, 5.86], [4.45, 4.0, 6.38], [7.53, 8.54, 7.58], [5.28, 2.0, 8.47], [0.62, 9.19, 8.85], [7.12, 2.13, 8.55], [5.3, 5.92, 8.54], [6.06, 4.34, 2.08], [2.88, 4.21, 7.24], [1.12, 6.96, 3.58], [4.71, 3.11, 4.53], [4.25, 6.65, 2.87], [7.94, 2.66, 5.62], [9.56, 5.01, 6.22], [1.99, 9.54, 2.09]], "Co": [[5.68, 0.06, 2.15], [9.37, 8.99, 4.4], [6.17, 2.9, 6.73], [4.35, 1.29, 0.52], [3.6, 0.78, 2.98], [1.46, 3.58, 2.71], [2.68, 5.38, 9.2], [2.48, 5.79, 2.04], [1.06, 7.76, 1.79], [3.23, 6.5, 4.59], [6.62, 7.14, 4.6], [8.91, 6.59, 4.69], [9.16, 3.78, 4.4], [8.32, 7.71, 2.49], [0.1, 2.78, 0.46], [0.78, 7.1, 9.11], [2.29, 2.92, 8.82], [1.23, 7.44, 5.62], [5.23, 2.46, 2.5], [7.02, 9.3, 4.17], [2.28, 8.0, 7.69], [7.52, 1.28, 0.88], [3.79, 2.2, 6.92], [3.59, 3.64, 1.1], [8.52, 8.44, 9.4], [0.06, 0.35, 1.3], [4.57, 4.02, 8.46], [1.17, 3.51, 6.54], [7.58, 4.85, 5.95], [1.24, 5.21, 4.59], [4.69, 8.47, 3.96], [4.39, 4.66, 3.08], [4.85, 5.67, 0.88], [1.53, 5.78, 7.15], [7.58, 0.79, 6.37], [3.92, 6.03, 7.01], [8.81, 6.63, 7.21], [1.79, 0.68, 7.47], [0.1, 4.78, 8.8], [7.31, 5.36, 3.42], [8.53, 3.13, 7.51], [8.48, 1.54, 3.84], [3.03, 3.88, 5.04], [3.41, 8.83, 5.94], [6.68, 3.26, 4.21], [9.64, 5.56, 2.53], [2.23, 8.65, 3.83], [5.29, 1.18, 4.87], [6.48, 7.29, 9.41], [6.38, 6.8, 6.98], [7.2, 4.98, 8.42], [2.72, 1.33, 5.12], [9.53, 8.87, 6.94], [4.11, 7.53, 9.02], [6.07, 3.23, 0.34], [6.45, 0.14, 8.69], [2.14, 1.75, 1.34], [8.9, 0.94, 8.48], [2.32, 9.25, 0.1], [6.02, 7.34, 2.17], [3.71, 8.21, 1.75], [4.07, 0.09, 8.19], [0.14, 1.5, 5.83]], "Ni": [[7.56, 5.49, 1.05], [1.12, 1.14, 3.47], [5.8, 8.9, 6.31], [7.94, 3.33, 2.09], [5.3, 5.25, 5.11]]}}, "density": {"method": "The volume that VASP's r²SCAN gave after the learned potential's quench.", "known_error": "Against 31 measured amorphous metals it was 3% high on average, and its root-mean-square error in a change was 9%.", "g_per_cm3": 7.96}}